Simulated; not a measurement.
{"formula": "LiAc2CoO6", "space_group": "I4/mmm", "property": "effective masses", "method": {"name": "r²SCAN+U without spin–orbit coupling or phonons, as the bare bands' conductivity masses, averaged over each edge's carriers at 300 K", "program": "The DFT code and BoltzTraP2 26.3.1", "known_error": "We have no test on magnets or on bands as narrow as its electrons', whose masses depend strongly on the functional and the U, and whose real carriers often hop as small polarons."}, "notes": ["A carrier's mass is the harmonic mean over directions.", "The distance to the next band is the least at one k-point, among the states within 0.1 eV of the edge.", "The masses are averaged over magnetic domains.", "Spin–orbit coupling on its heavy atoms can change the masses markedly.", "The moments are held in their order, which a real crystal may have lost at 300 K. Another order, even of nearly the same energy, can halve or double a heavy mass.", "These masses can depend strongly on the U, and with the same U two codes differed by a quarter in one of our tests. Real carriers in such a crystal may hop as small polarons, which are left out.", "The remaining notes are on the crystal's structure and ground state.", "In our tests on oxides, the gap in r²SCAN with a U missed measured ones by 0.5 eV on average, and was about as often too wide as too narrow.", "With spin–orbit coupling a gap in r²SCAN+U is usually too narrow, so it needn't be nearer the real one than the gap without.", "r²SCAN+U can choose the wrong magnetic order, or give one to a crystal that really has none.", "With a U, an order of the d orbitals can distort a crystal far more than it really does."], "caution": "Some of these results are doubtful; see the notes after them.", "structure": {"cell": {"a": 5.483, "c": 7.832}, "sites": [["Li", "2a", 0, 0, 0], ["Co", "2b", 0, 0, 0.5], ["Ac", "4d", 0, 0.5, 0.25], ["O", "4e", 0, 0, 0.2611], ["O", "8h", 0.2625, 0.2625, 0]], "relaxed_in": "r²SCAN+U (U = 2.3 eV on Co)", "starting_structure": "a calculated one from the Alexandria database"}, "values": {"electron_mass_mₑ": 3.5, "electron_masses_by_direction_mₑ": {"in the ab plane": 3.0, "along c": 5.4}, "electron_density_of_states_mass_mₑ": 3.7, "effective_density_of_conduction_states_at_300_K_per_cm3": 1.8e+20, "distance_to_the_next_conduction_band_of_its_spin_eV": 0.29, "hole_mass_mₑ": 2.7, "hole_masses_by_direction_mₑ": {"in the ab plane": 2.6, "along c": 3.0}, "hole_density_of_states_mass_mₑ": 7.8, "effective_density_of_valence_states_at_300_K_per_cm3": 5.4e+20, "distance_to_the_next_valence_band_of_its_spin_eV": 0.0}, "ground_state": {"method": "r²SCAN+U", "program": "dft", "energy_above_hull_meV_per_atom": 0, "magnetic_order": "antiferromagnetic"}, "notes_on_the_results": {"notes": ["The gap of these bands, 0.81 eV, is well under HSE06's, 1.75, but HSE06 can overstate the gaps of such compounds, so either may be the nearer.", "The magnetic cell is twice as large as the crystal's primitive cell. That folds the bands, so the next band can be the same one, brought from another wavevector.", "The remaining notes are on the crystal's structure and ground state.", "The crystal's structure is within 0.1 Å of space group Fm-3m.", "The crystal's relaxation began in space group Fm-3m with 10 atoms in the primitive cell, and didn't keep that symmetry."]}, "run_times": {"this_property": ["r²SCAN+U single point with band energies, 7 runs (20 atoms, 200 k-points, spin-polarised): from 41 s (bands at 69 k-points) to 2.4 min (bands at 304 k-points) on 16 vCPUs, summing to 11 min.", "BoltzTraP2, band interpolation and Boltzmann transport (20 atoms, 22 bands, 640 irreducible k-points): 44 s on 4 vCPUs (AMD EPYC).", "Together these used 2.9 vCPU-hours."]}}